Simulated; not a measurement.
{"formula": "ScTaPt6", "space_group": "P4/mmm", "property": "Bader charges", "method": {"name": "r²SCAN, with Bader's analysis of the density", "program": "our DFT code", "known_error": "In our tests on over 100 crystals, our DFT code's and VASP's mean charges of an element differed by 0.01 e in the median, and by about 0.3 e at most, in perchlorates, where our DFT code's match a calculation with all the electrons."}, "notes": ["Sites are numbered by element in the order of the structure's list, and are given only where an element's atoms differ by 0.05 e or more.", "A Bader charge is not an oxidation state: in a salt it's usually smaller, and in an alloy it also counts how the atoms share the space.", "Our own script averages the atoms' charges, and gives any maximum of the density on a bond between two like atoms of a non-metal or metalloid to those atoms.", "Electrons between the atoms, as in an electride, count as an atom's unless the density has a maximum there.", "The values leave out spin–orbit coupling."], "values": {"mean_charges_e": {"Sc": 1.73, "Ta": 1.88, "Pt": -0.6}, "charges_of_unlike_sites_e": {"Pt1": -0.64, "Pt2": -0.57, "Pt3": -0.6}, "mean_basin_volumes_Å3": {"Sc": 9.3, "Ta": 11.6, "Pt": 17.5}}, "structure": {"cell": {"a": 3.974, "c": 7.958}, "sites": [["Sc", "1a", 0, 0, 0], ["Ta", "1b", 0, 0, 0.5], ["Pt", "1c", 0.5, 0.5, 0], ["Pt", "1d", 0.5, 0.5, 0.5], ["Pt", "4i", 0, 0.5, 0.2571]], "relaxed_in": "r²SCAN", "starting_structure": "a calculated one from the Alexandria database"}, "ground_state": {"method": "r²SCAN", "program": "our DFT code", "energy_above_hull_meV_per_atom": 6, "magnetic_order": "none"}, "run_times": {"this_property": ["Our DFT code, r²SCAN single point with Bader charges (8 atoms, 810 k-points): 27 s on 4 vCPUs (AMD EPYC)."]}}